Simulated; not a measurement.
{"formula": "MgO", "space_group": "Fm-3m", "property": "a dopant's or impurity's charge states, levels and formation energy", "of": {"defect": "Mn on Mg's site"}, "series": ["Guests on Mg's site in MgO (Fm-3m)", "Mn on Mg's site in different crystals"], "results": {"r²SCAN": {"method": {"name": "r²SCAN supercell at one k-point, searched from several starting structures in PBEsol, corrected for its size, and set against HSE06's band edges", "program": "VASP 6.6.1 for the supercells and the alignment of the band edges, and our DFT code for the host's permittivities, gap in HSE06 and competing phases, with our own scripts for the search, the relaxations and the size correction", "known_error": "As it's run here, against 45 measured levels of 3d metals on a site (19 in Si or Ge), this method was 0.21 eV off on average, or 17% of the gap (101% at worst), and mostly too high, where guessing mid-gap is 24% off. Any that it didn't find in the gap (8) count as at its edge. That missed our pass mark, since it often mistook the change from one guest to another. As it's run here, 30 levels of 3d metals were 0.19 eV from measured ones on average, or 22% of their mean depth, and mostly too high. Any that it didn't find in the gap (1) count as at its edge. The tests of the method as it's run here weren't blind: the calculation, and our rules for which values count, were refined after results on those cases had been seen, though nothing was fitted to them. With earlier builds and no larger supercell, a blind test passed our mark on 28 levels of Ti to Cu, nearly all in tetrahedral semiconductors, whose depths were 0.18 eV from measured ones on average (21% of the mean depth), though both in gaps of over 3.5 eV were 0.8 eV too high. Formation energies were checked only for 8 interstitial 3d metals in Si, and were 0.43 eV (16%) from measured ones on average, and mostly too low.", "formation_energies": "They are VASP's, and aren't shifted to our DFT code's, since no repeat in that code gave one. Only one of the host's elements is set by our DFT code's formation energy of the host. VASP's PAW files here are lighter, and on 247 binary compounds such files' formation energies differed from our DFT code's by 2% on average, but by up to 0.6 eV an ion in oxides."}, "values": {"stable_charges": null, "transition_levels": null, "formation_energy_with_fermi_level_at_valence_band_top_eV": null, "formation_energy_with_fermi_level_in_mid_gap_eV": null}}, "HSE06": {"method": {"name": "HSE06 supercell at one k-point, with the atoms relaxed from where r²SCAN left them after a search in PBEsol, and also from where the other hybrid did, and corrected for its size", "program": "Our DFT code, after the semilocal runs in VASP 6.6.1, with our own scripts for the search, the relaxations and the size correction", "known_error": "As it's run here, against 45 measured levels of 3d metals on a site (19 in Si or Ge), this method was 0.18 eV off on average, or 16% of the gap (101% at worst), where guessing mid-gap is 24% off. Any that it didn't find in the gap (7) count as at its edge. That missed our pass mark, since it often mistook the change from one guest to another. As it's run here, 30 levels of 3d metals were 0.18 eV from measured ones on average, or 21% of their mean depth. Any that it didn't find in the gap (5) count as at its edge. The tests of the method as it's run here weren't blind: the calculation, and our rules for which values count, were refined after results on those cases had been seen, though nothing was fitted to them."}, "values": {"stable_charges": null, "transition_levels": null}}, "DD-RSH-CAM": {"method": {"name": "DD-RSH-CAM supercell at one k-point, with the atoms relaxed from where r²SCAN left them after a search in PBEsol, and corrected for its size", "program": "Our DFT code, after the semilocal runs in VASP 6.6.1, with our own scripts for the search, the relaxations and the size correction", "known_error": "As it's run here, against 42 measured levels of 3d metals on a site (19 in Si or Ge), this method was 0.23 eV off on average, or 19% of the gap (89% at worst), where guessing mid-gap is 24% off. Any that it didn't find in the gap (7) count as at its edge. That missed our pass mark, since it often mistook the change from one guest to another. It gave no value for 3 more. As it's run here, 27 levels of 3d metals were 0.44 eV from measured ones on average, or 51% of their mean depth. We count that as a miss. Any that it didn't find in the gap (7) count as at its edge. It gave no value for 3 more, which may be the harder ones. The tests of the method as it's run here weren't blind: the calculation, and our rules for which values count, were refined after results on those cases had been seen, though nothing was fitted to them."}, "values": {"stable_charges": null, "transition_levels": null}}}, "agreement": "No functional gave this defect settled charges or levels, so there are none to compare. At a charge of +3 their spins differ, with a net moment of 0 μB in r²SCAN, 0 μB in HSE06 and 2 μB in DD-RSH-CAM.", "explaining_quantities": {"about": "These are for the first supercell, and the charges that came out stable, except those whose energy is only an estimate. Each functional relaxes from the last one's structure, and stops once it's predicted to gain under 8 meV more (16 in r²SCAN, after its first step), so distances may be a few hundredths of an Å off its own minimum, or still the last one's. One k-point can split bonds that should be equal, by as much as 6% for a soft centre in a narrow gap, and so a splitting of that size doesn't show a real distortion. A guest's move off its site may be false too. Orbitals are Kohn–Sham ones at the supercell's one k-point, which misses the band edges, and count from that functional's own valence-band top with no correction for the cell's charge, so they aren't transition levels. The nearest atoms needn't all be bonded.", "host_band_edges_on_r²SCAN's_structure_with_the_mean_potentials_aligned": {"r²SCAN": {"valence_band_top_eV": 0.0, "conduction_band_bottom_eV": 5.66}, "HSE06": {"valence_band_top_eV": -0.84, "conduction_band_bottom_eV": 5.7}}, "r²SCAN": {"moments_and_shares": "within VASP's atomic spheres", "nearest_atoms_of_the_replaced_atom_Å": {"O": [2.1, 2.1, 2.1, 2.1, 2.1, 2.1]}, "by_charge": {"+2": {"is_settled": false, "no_atom_moved_in_this_functional": true, "nearest_atoms_Å": {"O": [1.94, 1.94, 1.94, 1.94, 1.94, 1.94]}, "guest_off_its_site_Å": 0.0, "largest_move_of_a_host_atom_Å": 0.16, "the_cell's_moment_μB": 3, "moment_on_the_guest_μB": 2.88, "highest_filled_orbital": {"eV": -0.27, "percent_on_the_guest": 0}, "lowest_empty_orbital": {"eV": 2.29, "percent_on_the_guest": 63}}, "+1": {"is_settled": false, "no_atom_moved_in_this_functional": true, "nearest_atoms_Å": {"O": [1.95, 1.95, 2.05, 2.05, 2.14, 2.14]}, "guest_off_its_site_Å": 0.0, "largest_move_of_a_host_atom_Å": 0.15, "the_cell's_moment_μB": 4, "moment_on_the_guest_μB": 3.7, "highest_filled_orbital": {"eV": 1.56, "percent_on_the_guest": 61}, "lowest_empty_orbital": {"eV": 2.48, "percent_on_the_guest": 66}}, "0": {"is_settled": false, "no_atom_moved_in_this_functional": true, "nearest_atoms_Å": {"O": [2.15, 2.15, 2.15, 2.15, 2.15, 2.15]}, "guest_off_its_site_Å": 0.0, "largest_move_of_a_host_atom_Å": 0.05, "the_cell's_moment_μB": 5, "moment_on_the_guest_μB": 4.48, "highest_filled_orbital": {"eV": 2.48, "percent_on_the_guest": 73}, "lowest_empty_orbital": {"eV": 5.95, "percent_on_the_guest": 94}}}}, "HSE06": {"moments_and_shares": "Hirshfeld's and Voronoi's, in our DFT code", "nearest_atoms_of_the_replaced_atom_Å": {"O": [2.1, 2.1, 2.1, 2.1, 2.1, 2.1]}, "by_charge": {"+2": {"is_settled": false, "nearest_atoms_Å": {"O": [1.93, 1.93, 1.93, 1.93, 1.93, 1.93]}, "guest_off_its_site_Å": 0.0, "largest_move_of_a_host_atom_Å": 0.18, "the_cell's_moment_μB": 3, "moment_on_the_guest_μB": 2.87, "highest_filled_orbital": {"eV": -0.27, "percent_on_the_guest": 0}, "lowest_empty_orbital": {"eV": 3.7, "percent_on_the_guest": 54}}, "+1": {"is_settled": false, "nearest_atoms_Å": {"O": [1.94, 1.94, 2.04, 2.04, 2.13, 2.13]}, "guest_off_its_site_Å": 0.0, "largest_move_of_a_host_atom_Å": 0.16, "the_cell's_moment_μB": 4, "moment_on_the_guest_μB": 3.63, "highest_filled_orbital": {"eV": 1.09, "percent_on_the_guest": 41}, "lowest_empty_orbital": {"eV": 4.1, "percent_on_the_guest": 61}}, "0": {"is_settled": false, "no_atom_moved_in_this_functional": true, "nearest_atoms_Å": {"O": [2.15, 2.15, 2.15, 2.15, 2.15, 2.15]}, "guest_off_its_site_Å": 0.0, "largest_move_of_a_host_atom_Å": 0.05, "the_cell's_moment_μB": 5, "moment_on_the_guest_μB": 4.44, "highest_filled_orbital": {"eV": 1.93, "percent_on_the_guest": 57}, "lowest_empty_orbital": {"eV": 7.19, "percent_on_the_guest": 2}}}}, "DD-RSH-CAM": {"moments_and_shares": "Hirshfeld's and Voronoi's, in our DFT code", "nearest_atoms_of_the_replaced_atom_Å": {"O": [2.1, 2.1, 2.1, 2.1, 2.1, 2.1]}, "by_charge": {"+3": {"is_settled": false, "nearest_atoms_Å": {"O": [1.91, 1.91, 1.92, 1.92, 1.92, 1.93]}, "guest_off_its_site_Å": 0.01, "largest_move_of_a_host_atom_Å": 0.19, "the_cell's_moment_μB": 2, "moment_on_the_guest_μB": 3.09, "highest_filled_orbital": {"eV": -0.32, "percent_on_the_guest": 0}, "lowest_empty_orbital": {"eV": 3.46, "percent_on_the_guest": 0}}, "+2": {"is_settled": false, "nearest_atoms_Å": {"O": [1.92, 1.92, 1.92, 1.92, 1.92, 1.92]}, "guest_off_its_site_Å": 0.0, "largest_move_of_a_host_atom_Å": 0.18, "the_cell's_moment_μB": 3, "moment_on_the_guest_μB": 3.09, "highest_filled_orbital": {"eV": -0.28, "percent_on_the_guest": 0}, "lowest_empty_orbital": {"eV": 5.8, "percent_on_the_guest": 53}}, "+1": {"is_settled": false, "nearest_atoms_Å": {"O": [1.93, 1.93, 2.03, 2.03, 2.13, 2.13]}, "guest_off_its_site_Å": 0.0, "largest_move_of_a_host_atom_Å": 0.17, "the_cell's_moment_μB": 4, "moment_on_the_guest_μB": 3.73, "highest_filled_orbital": {"eV": 0.32, "percent_on_the_guest": 21}, "lowest_empty_orbital": {"eV": 6.79, "percent_on_the_guest": 64}}, "0": {"is_settled": false, "nearest_atoms_Å": {"O": [2.16, 2.16, 2.16, 2.16, 2.16, 2.16]}, "guest_off_its_site_Å": 0.0, "largest_move_of_a_host_atom_Å": 0.06, "the_cell's_moment_μB": 5, "moment_on_the_guest_μB": 4.54, "highest_filled_orbital": {"eV": 1.12, "percent_on_the_guest": 40}, "lowest_empty_orbital": {"eV": 9.24, "percent_on_the_guest": 2}}}}}, "structure": {"host": {"relaxed_in": "r²SCAN", "relaxed_by": "our DFT code", "cell": {"a": 4.204}, "sites": [["Mg", "4a", 0, 0, 0], ["O", "4b", 0.5, 0.5, 0.5]], "starting_structure": "a measured one from the Crystallography Open Database"}, "defect_in_r²SCAN": {"supercell_vectors_Å": [[-6.306, 4.204, 6.306], [-6.306, -6.306, 4.204], [6.306, 4.204, 6.306]], "the_16_nearest_atoms_from_the_guest_by_charge_Å": {"+2, not settled": [["O", 0.0, 1.94, 0.0], ["O", -1.94, 0.0, 0.0], ["O", 1.94, 0.0, 0.0], ["O", 0.0, -1.94, 0.0], ["O", 0.0, 0.0, 1.94], ["O", 0.0, 0.0, -1.94], ["Mg", 0.0, 2.12, -2.12], ["Mg", 0.0, 2.12, 2.12], ["Mg", 0.0, -2.12, -2.12], ["Mg", 0.0, -2.12, 2.12], ["Mg", 2.12, 2.12, 0.0], ["Mg", 2.12, -2.12, 0.0], ["Mg", -2.12, 2.12, 0.0], ["Mg", -2.12, -2.12, 0.0], ["Mg", 2.12, 0.0, -2.12], ["Mg", -2.12, 0.0, 2.12]], "+1, not settled": [["O", 0.0, 1.95, 0.0], ["O", 0.0, -1.95, 0.0], ["O", 2.05, 0.0, 0.0], ["O", -2.05, 0.0, 0.0], ["O", 0.0, 0.0, 2.14], ["O", 0.0, 0.0, -2.14], ["Mg", 2.12, 2.1, 0.0], ["Mg", 0.0, 2.09, 2.14], ["Mg", 0.0, -2.09, -2.14], ["Mg", -2.12, -2.11, 0.0], ["Mg", 2.13, -2.11, 0.0], ["Mg", 0.0, 2.1, -2.13], ["Mg", 0.0, -2.1, 2.13], ["Mg", -2.13, 2.11, 0.0], ["Mg", 2.11, 0.0, -2.13], ["Mg", -2.11, 0.0, 2.13]], "0, not settled": [["O", 0.0, 0.0, 2.15], ["O", 0.0, 0.0, -2.15], ["O", -2.15, 0.0, 0.0], ["O", 0.0, 2.15, 0.0], ["O", 2.15, 0.0, 0.0], ["O", 0.0, -2.15, 0.0], ["Mg", 0.0, -2.11, -2.11], ["Mg", 0.0, 2.11, -2.11], ["Mg", 0.0, 2.11, 2.11], ["Mg", 0.0, -2.11, 2.11], ["Mg", -2.11, 0.0, 2.11], ["Mg", 2.11, 2.11, 0.0], ["Mg", 2.11, -2.11, 0.0], ["Mg", -2.11, 0.0, -2.11], ["Mg", 2.11, 0.0, 2.11], ["Mg", -2.11, 2.11, 0.0]]}}}, "notes": {"on all the methods": ["Charges from +3 to −1 were calculated, in a supercell of 78 atoms whose images lie 9.9 Å apart. There, at one mean-value k-point, away from Γ, VASP relaxed 27 defect structures with PBEsol, and then, with r²SCAN, the best at each charge that the defect held. A relaxation stops, often at its first step in the second functional, once it is predicted to gain under 4 meV more in the first or 8 meV in the second (16 after its first step), and that gain is counted. One that runs out of steps may have up to 50 meV left. The size correction (after Kumagai and Oba) uses a static permittivity of 9.8.", "Only the nearest neighbours are listed, so longer bonds may be left out.", "Every value leaves out spin–orbit coupling, which in r²SCAN hardly changes the host's gap.", "The host was relaxed with its symmetry kept. On a coarser k-mesh that both codes took, VASP's gap with the supercell's PAW files differs from our DFT code's in HSE06 by −0.033 eV (−0.5%), and in DD-RSH-CAM by −0.105 eV (−1.2%). The conduction-band bottom is set by our DFT code's gap, so depths below it from VASP's cells would change by as much against VASP's own.", "DD-RSH-CAM's share of exact exchange comes from the electronic permittivity in r²SCAN, and wasn't made self-consistent. Fitted to the screening in the random-phase approximation on r²SCAN's bands, its inverse range is 1.47 Å⁻¹.", "The search can miss a lower structure. In the quickest 59 settled defects of a random sample, twelve further random starting structures at each charge that they held lowered the least energy at some Fermi level by over 0.1 eV in 8, in r²SCAN's first supercell, and by up to 1.3 eV (26% of that gap). This record's search had no such random structures.", "To scale any error here, 0.1 eV is 1.5% of this crystal's gap in HSE06. The tests and other runs of ours that the methods' notes cite mostly used earlier builds of the programs."], "on r²SCAN": ["At a charge of −1, HSE06's search found another spin lower, by up to 0.96 eV. That may not have been run or counted in r²SCAN, so its energy there may be too high, and a level wrong or missing.", "The band edges are HSE06's, by our DFT code, 6.5 eV apart, with the top placed by VASP. Aligned by the mean electrostatic potential, HSE06's valence-band top lies 0.84 eV below r²SCAN's, and its conduction-band bottom 0.04 eV above r²SCAN's, whose gap is 5.66 eV with the supercell's settings. Unless it is said below, a deep level stays put while those edges move, so its depth changes by that edge's shift.", "The defect's levels aren't settled, since at a charge of −1 a run didn't finish or didn't settle.", "The study goes on without counting those runs of the defect, so none of the numbers below is settled. As the Fermi level rises through the gap, the defect's charge goes from +2 to +1, then 0. (+2/+1) lies 2.07 eV above the valence-band top and 4.47 eV below the conduction-band bottom. (+1/0) lies 2.93 eV above the valence-band top and 3.60 eV below the conduction-band bottom.", "At a charge of +2, with three unpaired electrons and 98% of the atoms' spin on one Mn, it has 6 O at 1.94 Å, where Mg had 6 O at 2.10 Å. At a charge of +1, with four unpaired electrons and 95% of the atoms' spin on one Mn, it has 6 O at 1.95 to 2.14 Å, where Mg had 6 O at 2.10 Å. At a charge of 0, with five unpaired electrons and 93% of the atoms' spin on one Mn, it has 6 O at 2.15 Å, where Mg had 6 O at 2.10 Å.", "Formation energy, not settled: 0.36 eV with the Fermi level in mid-gap (−4.65 eV at the valence-band top and 0.36 eV at the conduction-band bottom), under the conditions of growth that favour the defect most, with chemical potentials, counted from the elements at 0 K, of −0.78 eV for Mn and −2.77 eV for Mg, in equilibrium with solid MnO from the Materials Project. Where the energy is below zero, the defect would form until it had moved the Fermi level.", "At a charge of +1 the defect can capture an electron from the conduction-band bottom, which frees 3.60 eV. Its luminescence isn't settled, since its levels aren't, so these numbers are only for information. The atoms then move, by 1.4 amu^½ Å in mass-weighted distance, and give 1.64 eV to phonons, so the emission peaks at 1.97 eV. Of that relaxation, 0.51 eV is the correction for the cell's size, mostly for the ions' polarisation beyond it. The motion and its forces are only those within the cell. By the forces that set off that motion, the phonons' mean energy is 75 meV, and so the Huang–Rhys factor is 22. That makes the band 0.82 eV wide at half its height in the cold, and 0.87 eV at 300 K. The two states' parabolas cross 0.59 eV up, which is the classical barrier to capture without light. Any error in HSE06's gap passes into these energies.", "At a charge of −1 at least one starting structure didn't settle, or moved atoms too far out for this cell, and is left out. Where Mn has a partly filled d or f shell, its levels are less sure, since r²SCAN misplaces such a shell.", "The chemical potentials rest on energies at 0 K in r²SCAN, by our DFT code, of the elements, the host and any competing phases, each relaxed within its symmetry and searched for lower magnetic states in small cells. Those phases were picked from lists of known and predicted crystals by earlier calculations and learned potentials' estimates, so one may have been missed. Unmeasured cells that seem to be only the host with a little of the guest weren't counted.", "The formation energy depends only on the difference between the two chemical potentials, and other pairs may give the same."], "on HSE06": ["The defect's levels aren't settled, since at a charge of −1 a run didn't finish or didn't settle. The study goes on without counting those runs of the defect, so none of the numbers below is settled.", "Our DFT code then relaxed the perfect cell and seven of the defect's structures in HSE06, on the same lattice. The perfect cell's atoms hardly moved. The valence-band top is the perfect cell's highest level, moved by HSE06's step from its k-point to the true top, and the gap of 6.5 eV is HSE06's by our DFT code.", "At each structure's end our DFT code searched for a lower electronic state, with the net spin free. The atoms were held in that search, so it can miss a state that is lower only once they have moved. At a charge of +3 it found a state 1.77 eV lower, with a net moment of 2.0 μB, which isn't counted, since a carrier is in a band or a wide orbital there, which gains too much by exchange with itself in so small a cell. At a charge of −1 the state that counts is that search's, with four unpaired electrons, and lies 0.96 eV below the state with no net spin from which the search began, which is part of its gain on relaxing.", "At a charge of +3 the defect was also relaxed from the structure and spin that it has in DD-RSH-CAM, which gave no clearly lower state that it holds tightly.", "As the Fermi level rises through the gap, the defect's charge goes from +2 to +1, then 0. (+2/+1) lies 1.57 eV above the valence-band top and 4.97 eV below the conduction-band bottom. (+1/0) lies 2.63 eV above the valence-band top and 3.91 eV below the conduction-band bottom.", "Counting from the valence-band top, the study from r²SCAN's energies, in the same gap, has (+2/+1) at 2.07 eV; (+1/0) at 2.93 eV.", "At a charge of +2, with three unpaired electrons and 95% of the atoms' spin on one Mn, it has 6 O at 1.93 Å, where Mg had 6 O at 2.10 Å. At a charge of +1, with four unpaired electrons and 91% of the atoms' spin on one Mn, it has 6 O at 1.94 to 2.13 Å, where Mg had 6 O at 2.10 Å. At a charge of 0, with five unpaired electrons and 89% of the atoms' spin on one Mn, it has 6 O at 2.15 Å, where Mg had 6 O at 2.10 Å.", "The defect's own relaxation in HSE06 gained 0.08 eV at +3, 0.01 eV at +2, 0.01 eV at +1, 0.00 eV at 0 and 0.97 eV at −1.", "At a charge of +1 the defect can capture an electron from the conduction-band bottom, which frees 3.91 eV. Its luminescence isn't settled, since its levels aren't, so these numbers are only for information. The atoms then move, by 1.5 amu^½ Å in mass-weighted distance, and give 1.82 eV to phonons, so the emission peaks at 2.09 eV. Of that relaxation, 0.52 eV is the correction for the cell's size, mostly for the ions' polarisation beyond it. The motion and its forces are only those within the cell. By the forces that set off that motion, the phonons' mean energy is 76 meV, and so the Huang–Rhys factor is 24. That makes the band 0.88 eV wide at half its height in the cold, and 0.92 eV at 300 K. The two states' parabolas cross 0.60 eV up, which is the classical barrier to capture without light. Any error in HSE06's gap passes into these energies.", "At a charge of −1 at least one starting structure didn't settle, or moved atoms too far out for this cell, and is left out. Where Mn has a partly filled d or f shell, its levels are less sure, since its starting structures and spins come from semilocal functionals, and a hybrid too can misplace such a shell."], "on DD-RSH-CAM": ["The defect's levels aren't settled, since at a charge of −1 a run didn't finish or didn't settle. The study goes on without counting those runs of the defect, so none of the numbers below is settled.", "Our DFT code then relaxed the perfect cell and seven of the defect's structures in DD-RSH-CAM, on the same lattice. The perfect cell's atoms hardly moved. The valence-band top is the perfect cell's highest level, moved by DD-RSH-CAM's step from its k-point to the true top, and the gap of 8.5 eV is DD-RSH-CAM's by our DFT code. DD-RSH-CAM's share of exact exchange falls from 100% at short range to 33% at long range, which is the inverse of the crystal's electronic permittivity, and is half way between at 0.3 Å.", "At each structure's end our DFT code searched for a lower electronic state, with the net spin free. The atoms were held in that search, so it can miss a state that is lower only once they have moved. At a charge of −1 it found a state 1.75 eV lower, with a net moment of 6.0 μB, which isn't counted, since a carrier is in a band or a wide orbital there, which gains too much by exchange with itself in so small a cell.", "As the Fermi level rises through the gap, the defect's charge goes from +3 to +2, then +1, then 0. (+3/+2) lies 0.26 eV above the valence-band top and 8.27 eV below the conduction-band bottom. (+2/+1) lies 1.95 eV above the valence-band top and 6.58 eV below the conduction-band bottom. (+1/0) lies 3.39 eV above the valence-band top and 5.14 eV below the conduction-band bottom.", "Counting from the valence-band top, the study from r²SCAN's energies, in HSE06's gap of 6.5 eV, has (+2/+1) at 2.07 eV; (+1/0) at 2.93 eV. That puts (+2/+1) 4.47 eV and (+1/0) 3.60 eV below HSE06's conduction-band bottom.", "At a charge of +3, with two unpaired electrons and 72% of the atoms' spin on one Mn, it has 6 O at 1.92 Å, where Mg had 6 O at 2.10 Å. At a charge of +2, with three unpaired electrons and 94% of the atoms' spin on one Mn, it has 6 O at 1.92 Å, where Mg had 6 O at 2.10 Å. At a charge of +1, with four unpaired electrons and 93% of the atoms' spin on one Mn, it has 6 O at 1.93 to 2.13 Å, where Mg had 6 O at 2.10 Å. At a charge of 0, with five unpaired electrons and 91% of the atoms' spin on one Mn, it has 6 O at 2.16 Å, where Mg had 6 O at 2.10 Å.", "The defect's own relaxation in DD-RSH-CAM gained 0.77 eV at +3, 0.05 eV at +2, 0.02 eV at +1, 0.01 eV at 0 and 0.01 eV at −1.", "At a charge of +1 the defect can capture an electron from the conduction-band bottom, which frees 5.14 eV. Its luminescence isn't settled, since its levels aren't, so these numbers are only for information. The atoms then move, by 1.6 amu^½ Å in mass-weighted distance, and give 1.99 eV to phonons, so the emission peaks at 3.15 eV. Of that relaxation, 0.53 eV is the correction for the cell's size, mostly for the ions' polarisation beyond it. The motion and its forces are only those within the cell. By the forces that set off that motion, the phonons' mean energy is 78 meV, and so the Huang–Rhys factor is 25. That makes the band 0.93 eV wide at half its height in the cold, and 0.97 eV at 300 K. The two states' parabolas cross 1.3 eV up, which is the classical barrier to capture without light. Any error in DD-RSH-CAM's gap passes into these energies.", "At a charge of −1 at least one starting structure didn't settle, or moved atoms too far out for this cell, and is left out. Where Mn has a partly filled d or f shell, its levels are less sure, since its starting structures and spins come from semilocal functionals, and a hybrid too can misplace such a shell. That near the valence-band top, and at so high a charge, (+3/+2) may not lie in the gap at all, given the error of the correction for the cell's size."]}, "run_times": ["HSE06 single point, with a search for lower states, in our DFT code, 2 runs (78 atoms): 170 to 272 s each on 8 vCPUs (AMD EPYC).", "HSE06 relaxation, with a search for lower states, in our DFT code, 6 runs (78 atoms): 87 to 3,233 s each on 8 vCPUs (AMD EPYC, Intel Xeon).", "HSE06 band edges of the host in our DFT code (2 atoms): 5 s on 16 vCPUs (AMD EPYC).", "HSE06 relaxation, with a search for lower states, in our DFT code, 2 runs (78 atoms): 23 to 47 s each on one H200.", "DD-RSH-CAM single point, with a search for lower states, in our DFT code, 2 runs (78 atoms): 275 to 1,054 s each on 8 vCPUs (AMD EPYC, Intel Xeon).", "DD-RSH-CAM relaxation, with a search for lower states, in our DFT code, 3 runs (78 atoms): 150 to 2,288 s each on 8 vCPUs (AMD EPYC).", "DD-RSH-CAM band edges of the host in our DFT code (2 atoms): 6 s on 16 vCPUs (AMD EPYC).", "DD-RSH-CAM relaxation, with a search for lower states, in our DFT code, 5 runs (78 atoms): 29 to 114 s each on one H200."]}